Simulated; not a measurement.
{"formula": "Sr2PaO4", "space_group": "Pbam", "property": "magnetic ground state among collinear orders", "method": {"name": "r²SCAN", "program": "dft", "known_error": "On compounds of Ce, Yb and the actinides in our tests, it told rightly whether a magnet has a net moment or is an antiferromagnet in 29 of 41, and gave moments to 30 of 43 that have no magnetic order. Its competing phases and elements may have used any of our builds. Put on one zero, their energies agreed within 0.13 meV per atom in nine of ten, but about one magnetic run in fifty ended in another state."}, "notes": ["The moments are spins alone, and a site's is that within a sphere whose radius is about 0.4 of its atom's shortest bond.", "The values with spin–orbit coupling rest on a further run, with no atom moved and the spins started along c. All the others leave it out.", "Few compounds of Pa have been made, so a missing competing phase is likelier than usual.", "A partly filled 5f shell has several states in r²SCAN, and a calculation can end in one that is up to 0.1 eV per atom above the lowest, with another gap and another ranking of the magnetic orders.", "The moments on protactinium are the spins alone, without the orbital moment, which opposes the spin and is usually as large or larger. The real moments on protactinium, and their order, may be quite different, or they may vanish.", "r²SCAN puts the filled 5f levels of protactinium too high and the empty ones too low, so the real gap may be much wider than r²SCAN's, as it was by 1.5 to 2 eV in our tests of three dioxides.", "The ground state's two gaps alone don't show whether spin–orbit coupling has inverted the bands."], "caution": "Some of these results are doubtful; see the notes after them.", "values": {"magnetic_order": "antiferromagnetic", "kind_of_order_is_decided_in_this_method": true, "net_moment_μB_per_formula_unit": 0.0, "site_moments_μB": {"Pa": [0.65, -0.65]}, "with_spin_orbit": {"sizes_of_spin_moments_μB": {"Pa": 0.59}}, "without_it_on_the_same_k_points": {"sizes_of_spin_moments_μB": {"Pa": 0.65}}, "list_of_orders": [{"order": "the ground state's order (spins opposed in all of the Pa–Pa pairs at 3.64 Å, half at 6.03 Å and all at 6.14 Å)", "energy_meV_per_magnetic_atom": -4.6}, {"order": "spins opposed in all of the Pa–Pa pairs at 3.64 Å, none at 6.03 Å and none at 6.14 Å", "energy_meV_per_magnetic_atom": -0.8}, {"order": "spins opposed in all of the Pa–Pa pairs at 3.64 Å, half at 6.03 Å and none at 6.14 Å", "energy_meV_per_magnetic_atom": -0.1}, {"order": "parallel spins", "energy_meV_per_magnetic_atom": 0}]}, "structure": {"cell": {"a": 6.142, "b": 10.38, "c": 3.637}, "sites": [["Sr", "4g", 0.0619, 0.3205, 0], ["Pa", "2b", 0, 0, 0.5], ["O", "4g", 0.2206, 0.0478, 0], ["O", "4h", 0.145, 0.8059, 0.5]], "relaxed_in": "r²SCAN", "starting_structure": "a calculated one from the Alexandria database"}, "ground_state": {"method": "r²SCAN", "program": "dft", "energy_above_hull_meV_per_atom": 0}, "notes_on_the_results": {"notes": ["By their coarse meshes of k-points, the list's energies can be several meV off.", "Spins are opposed in all of the Pa–Pa pairs at 3.64 Å. The spins form (101) layers 1.6 Å apart, two up and two down.", "This is the lowest state found from nine collinear starts. The list's distances and energies, per Pa, are from rougher runs with fewer k-points, on the structure relaxed from parallel spins. With the full k-points, and relaxed only where that promised a gain, this state lies 4.2 meV per Pa below parallel spins. Relaxing this order promised next to no gain, so its structure is the one to which the parallel start relaxed. The list leaves out further states, from +0.1 up."]}}